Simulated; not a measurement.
{"formula": "Pb2SnO4", "space_group": "P4_2/mbc", "property": "large polarons", "method": {"name": "r²SCAN, by Fröhlich's model and Feynman's solution of it, from the band masses, the Born charges and the vibrations at Γ", "program": "dft", "known_error": "In our tests on six simple semiconductors and halides, the electrons' coupling lay within 20% of the value that follows from measurements in five (listed by Devreese, arXiv:cond-mat/0004497) and was half of it in CuCl (whose measured phonon we took from memory), and holes, edges of d or f bands and compounds of Pb, Bi or Po weren't tested."}, "notes": ["Spin–orbit coupling is left out. Where an edge is made of the levels of Pb or Sn, other than s levels, it can change that carrier's mass severalfold, and the other values change with the mass.", "Masses are in electron masses, at the polar phonons' energy from each band edge, and α is the Fröhlich coupling. The model leaves out short-range forces, which can trap a carrier whatever its α.", "Here k is in the reciprocal vectors of the cell that is given.", "The remaining notes are on the crystal's structure and ground state.", "The gap in r²SCAN is typically 20 to 30% too narrow, by our tests.", "With spin–orbit coupling a gap in r²SCAN is usually too narrow, so it needn't be nearer the real one than the gap without."], "caution": "The crystal's structure or ground state is in some doubt; see the notes after the results.", "structure": {"cell": {"a": 8.807, "c": 6.347}, "sites": [["Pb", "8h", 0.1431, 0.1617, 0], ["Sn", "4d", 0, 0.5, 0.25], ["O", "8g", 0.335, 0.835, 0.25], ["O", "8h", 0.0962, 0.6231, 0]], "relaxed_in": "r²SCAN", "starting_structure": "a calculated one from the Materials Project"}, "values": {"electron_frohlich_coupling": 1.34, "electron_polaron_binding_meV": 65, "electron_polaron_mass_m_e": 0.43, "hole_frohlich_coupling": null, "hole_polaron_binding_meV": null, "hole_polaron_mass_m_e": null, "mean_longitudinal_polar_phonon_meV": 47}, "ground_state": {"method": "r²SCAN", "program": "dft", "energy_above_hull_meV_per_atom": 0, "magnetic_order": "none"}, "notes_on_the_results": {"notes": ["ε∞ is 4.84 and ε₀ is 12.8, and 1/ε∞ − 1/ε₀, as a mean over directions, is 0.129. The longitudinal polar modes that screen most lie between 12 and 75 meV. One mean stands for them only roughly.", "Electrons, at Γ: the conductivity mass is 0.34, and α uses ⟨√m⟩² = 0.34. Summed over the polar modes, α is 1.34, and with a mean phonon of 47 meV the length √(ħ/2mω) is 15.5 Å. The polaron is bound by 64.6 meV, and its mass is 0.43.", "Holes, at M: the conductivity mass is 1.5, and α uses ⟨√m⟩² = 1.7, over 2 bands. Summed over the polar modes, α is 3.04, and with a mean phonon of 47 meV the length √(ħ/2mω) is 6.9 Å. The polaron is bound by 150 meV, and its mass is 3.0. The bands' mixing, which is left out, would make the polaron heavier. By direction and band, the masses run from about 0.83 to 5.1 or more, so one mass stands for them only roughly. None of these numbers for the holes counts as a value, since in r²SCAN another valley at a point near k = (0.31, 0, 0), or a flat stretch of the band, lies within 0.05 eV of their edge, and the model leaves that out.", "The remaining notes are on the crystal's structure and ground state.", "The ground state's band edges weren't searched for again with spin–orbit coupling, so its gap with that may be too wide."]}, "run_times": {"this_property": ["r²SCAN DFPT Γ-point phonons, permittivity and Born charges with their ground state (28 atoms, 45 k-points, further k-points of its own for the field's response): 2.2 min on 16 vCPUs (AMD EPYC).", "r²SCAN single point with band energies, 2 runs (28 atoms, 24 k-points, bands at 49 k-points): 17 to 19 s each on 16 vCPUs (AMD EPYC).", "r²SCAN single point with band energies, 3 runs (28 atoms, 24 k-points, bands at 12 k-points): 25 to 33 s each on 4 vCPUs (AMD EPYC), summing to 89 s.", "Together these used 52 vCPU-minutes."]}}